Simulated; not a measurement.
{"material": "Fddd TiSi₂(010) on Pnma TiSi(001)", "family": "joints between two conductors", "design": {"substrate": "TiSi", "film": "TiSi2", "fit": 1}, "method": "One abrupt interface between two stoichiometric slabs in vacuum, at 0 K, with the film strained to the substrate. Indices are on the axes of each space group's standard setting. Each crystal was relaxed beforehand in r²SCAN+rVV10 in VASP. The learned potential PET-MAD ranked its faces and endings, and with D3 chose the arrangement, and but for magnetic metals and some other magnets set the film's thinning and inner displacements and each slab's far face, which DFT holds as they are. r²SCAN+rVV10 in our DFT code (PAW, 480 eV, dipole correction) relaxed up to 6 Å on each side of the interface, and the same atoms of each slab alone, for up to three pairs of endings. The values are those of the pair with the highest work of separation less the cost of its two cuts, which is the potential's less what the bare slabs gain in DFT.", "check_against_measurements": {"summary": "The works were compared with published values for 30 pairs. The 6 pairs of solid elements, whose values rest on estimated surface energies, were 0.27 J/m² off (root mean square), but the 24 of a metal on a carbide, nitride or boride, mostly measured as liquid drops and then raised by 28% (the median by which the solid metals' calculated surface energies exceed their liquids' measured surface tensions), were 1.3 J/m² too high on average, and their differences hardly beat predicting none (1.15 against 1.26 J/m²). The work functions of 41 faces, nearly all of elements, were 0.31 eV off, and 0.11 eV too low on average. Works between other compounds, and the distance, are unchecked. About a fifth of the library was added after this comparison: most of its magnets, ordered alloys and semimetals, every crystal of over 24 atoms, and those with Pr, Nd or a noble gas.", "properties": {"work of separation": {"bar": "missed, with an error in a change of 1.18 J/m², against a bar of 0.45 and 1.44 for predicting no change", "least_change_taken_as_resolved": "1.45 J/m²"}, "contact potential": {"bar": "missed, with an error in a change of 0.41 eV, against a bar of 0.30 and 0.82 for predicting no change", "least_change_taken_as_resolved": "0.45 eV"}}}, "warnings": ["Nothing tests how far the two crystals would react in time, or whether this interface could be grown. Other faces, endings or oxygen contents can give very different values."], "caution": "Some of these results are doubtful; see the notes after them.", "substrate": {"formula": "TiSi", "space_group": "Pnma", "lattice_lengths_A": [6.5, 3.627, 4.988], "face": "(001)", "cells_in_the_ending": 1, "outer_planes_before_relaxing": "TiSi, TiSi at 1.2 Å, TiSi at 2.5 Å", "on_the_relaxed_bare_face": "each element's outermost atom lies at a depth of 0.0 Å for Si and 0.1 Å for Ti", "bare_work_function_eV": 3.98}, "film": {"formula": "TiSi2", "space_group": "Fddd", "lattice_lengths_A": [4.777, 8.226, 8.508], "face": "(010)", "cells_in_the_ending": 1, "outer_planes_before_relaxing": "Si, Ti at 0.7 Å, Si at 1.4 Å, Si at 2.1 Å", "on_the_relaxed_bare_face": "each element's outermost atom lies at a depth of 0.0 Å for Si and 0.6 Å for Ti", "note": "The lattice lengths are the unstrained crystal's, and the bare levels the strained film's.", "bare_work_function_eV": 4.49}, "fit": "7 cells of TiSi₂(010) on 6 of TiSi(001), with [20-1] along [1-30], in 141.4 Å² and 246 atoms; the film is strained by +0.4% and −0.9% in the plane and +0.2% along its normal", "values": {"work_of_separation_J_per_m2": 2.46, "shortest_distance_across_A": 2.26, "contact_potential_eV": 0.51}, "standard_errors": {}, "definitions": {"work_of_separation_J_per_m2": "The energy to part the interface into two relaxed slabs, with the film still strained.", "shortest_distance_across_A": "The shortest distance between an atom of the substrate and one of the film.", "contact_potential_eV": "The film's work function less the substrate's, on the bare faces that join."}, "search": ["the learned potential PET-MAD, with D3's dispersion, relaxed 32 placings, and has a work of separation of 2.90 J/m² for this one", "TiSi ends, before relaxing and in one cell of its face, in TiSi, TiSi at 1.2 Å, TiSi at 2.5 Å", "TiSi₂ ends, before relaxing and in one cell of its face, in Si, Ti at 0.7 Å, Si at 1.4 Å, Si at 2.1 Å"], "other_endings": [], "bonding": "shortest distance across 2.26 Å (Si–Si, the film's atom first); contacts within 1.17 times their covalent radii and 0.7 Å of both atoms' shortest: Si–Si 5.7 per nm² at 2.26–2.58 Å, Ti–Si 5.7 per nm² at 2.44–3.13 Å, Si–Ti 14.1 per nm² at 2.49–3.14 Å, Ti–Ti 5.7 per nm² at 2.64–3.45 Å", "structure": {"cell_A": [[10.881, 6.5, 0.0], [-10.881, 6.5, 0.0], [0.0, 0.0, 38.4]], "symbols": "Ti Si Si Ti Ti Si Si Ti Ti Si Si Ti Ti Si Si Ti Ti Si Si Ti Ti Si Si Ti Ti Si Si Ti Ti Si Si Ti Ti Si Si Ti Ti Si Si Ti Ti Si Si Ti Ti Si Si Ti Ti Si Si Ti Ti Si Si Ti Ti Si Si Ti Ti Si Si Ti Ti Si Si Ti Ti Si Si Ti Ti Si Si Ti Ti Si Si Ti Ti Si Si Ti Ti Si Si Ti Ti Si Si Ti Ti Si Si Ti Ti Si Si Ti Ti Si Si Ti Ti Si Si Ti Ti Si Si Ti Ti Si Si Ti Ti Si Si Ti Si Ti Si Si Ti Si Si Ti Si Si Ti Si Si Ti Si Si Ti Si Si Ti Si Si Ti Si Si Ti Si Si Ti Si Si Ti Si Si Ti Si Si Ti Si Si Ti Si Si Ti Si Si Ti Si Si Ti Si Si Ti Si Si Ti Si Si Ti Si Si Ti Si Si Ti Si Si Ti Si Si Ti Si Si Ti Si Si Ti Si Si Ti Si Si Ti Si Si Ti Si Si Ti Si Si Ti Si Si Ti Si Si Ti Si Si Ti Si Si Ti Si Si Ti Si Si Ti Si Si Ti Si Si Ti Si Si Ti Si Si Ti Si Si Ti Si", "substrate_atoms": 120, "positions_from_the_learned_potential_A": [[-6.35, 8.41, 7.41], [-4.53, 6.72, 7.32], [-4.54, 10.05, 8.24], [4.53, 5.38, 8.48], [-4.54, 7.66, 9.76], [4.53, 2.98, 9.8], [4.53, 6.21, 10.87], [6.35, 4.4, 10.92], [-6.35, 8.61, 12.21], [-4.53, 6.79, 12.29], [-4.53, 10.04, 13.34], [4.53, 5.36, 13.44], [-4.54, 7.65, 14.66], [4.53, 2.98, 14.75], [4.52, 6.22, 15.89], [6.34, 4.41, 15.86], [-6.19, 8.61, 17.08], [-4.51, 6.75, 17.07], [-4.61, 10.24, 18.29], [4.33, 5.25, 18.41], [-2.72, 8.41, 7.41], [-0.91, 6.72, 7.32], [-0.91, 10.05, 8.24], [8.16, 5.38, 8.48], [-0.91, 7.66, 9.76], [-2.72, 9.48, 9.8], [8.16, 6.21, 10.87], [-0.91, 10.9, 10.92], [-2.72, 8.61, 12.21], [-0.91, 6.79, 12.29], [-0.91, 10.04, 13.34], [8.16, 5.34, 13.41], [-0.89, 7.67, 14.68], [-2.71, 9.45, 14.82], [8.11, 6.21, 15.8], [-0.88, 10.89, 15.93], [-2.79, 8.64, 17.32], [-0.91, 6.84, 17.3], [-0.83, 9.98, 18.39], [8.33, 5.41, 18.34], [0.9, 1.91, 7.41], [-8.16, 6.72, 7.32], [2.72, 3.55, 8.24], [0.9, 5.38, 8.48], [-8.16, 7.66, 9.76], [0.91, 2.98, 9.8], [0.91, 6.21, 10.87], [2.72, 4.4, 10.92], [0.91, 2.11, 12.21], [-8.16, 6.79, 12.29], [2.72, 3.54, 13.34], [0.91, 5.34, 13.41], [-8.15, 7.67, 14.69], [0.9, 2.94, 14.78], [0.9, 6.25, 15.8], [2.71, 4.43, 15.86], [0.72, 2.04, 17.23], [-8.13, 6.98, 17.39], [2.71, 3.22, 18.04], [0.87, 5.09, 18.17], [0.9, 8.41, 7.41], [2.72, 6.72, 7.32], [2.72, 10.05, 8.24], [0.9, 11.88, 8.48], [2.72, 7.66, 9.76], [0.91, 9.48, 9.8], [-9.97, 6.21, 10.87], [2.72, 10.9, 10.92], [0.91, 8.61, 12.21], [2.72, 6.79, 12.29], [2.72, 10.04, 13.34], [0.91, 11.84, 13.41], [2.74, 7.65, 14.72], [0.92, 9.47, 14.78], [-9.91, 6.23, 15.8], [2.74, 10.88, 15.96], [0.97, 8.61, 17.2], [2.67, 6.81, 17.39], [2.91, 10.06, 18.47], [1.0, 11.85, 18.25], [4.53, 8.41, 7.41], [6.35, 6.72, 7.32], [-4.54, 3.55, 8.24], [-6.35, 5.38, 8.48], [6.35, 7.66, 9.76], [4.53, 9.48, 9.8], [-6.35, 6.21, 10.87], [-4.53, 4.4, 10.92], [4.53, 8.61, 12.21], [6.35, 6.79, 12.29], [-4.53, 3.54, 13.34], [-6.35, 5.34, 13.42], [6.32, 7.64, 14.72], [4.53, 9.46, 14.79], [-6.4, 6.22, 15.81], [-4.53, 4.4, 15.9], [4.58, 8.61, 17.22], [6.32, 6.72, 17.45], [-4.52, 3.5, 18.34], [-6.28, 5.47, 18.38], [-2.72, 1.91, 7.41], [9.97, 6.72, 7.32], [-0.91, 3.55, 8.24], [-2.72, 5.38, 8.48], [-0.91, 1.16, 9.76], [-2.72, 2.98, 9.8], [-2.72, 6.21, 10.87], [-0.91, 4.4, 10.92], [-2.72, 2.11, 12.21], [9.97, 6.79, 12.29], [-0.91, 3.54, 13.34], [-2.72, 5.34, 13.4], [-0.92, 1.13, 14.67], [-2.73, 2.94, 14.77], [-2.67, 6.24, 15.78], [-0.91, 4.44, 15.79], [-2.78, 2.04, 17.19], [9.97, 6.75, 17.12], [-1.07, 3.55, 18.05], [-2.79, 5.36, 18.35], [0.98, 6.12, 31.08], [5.66, 7.83, 30.5], [4.02, 6.07, 29.62], [3.32, 8.33, 29.28], [1.76, 6.49, 28.47], [5.63, 7.87, 27.73], [4.09, 6.01, 27.12], [3.31, 8.34, 26.45], [1.75, 6.48, 25.72], [5.64, 7.87, 25.11], [4.08, 6.01, 24.39], [3.32, 8.35, 23.73], [1.76, 6.5, 23.13], [5.62, 7.87, 22.25], [-0.52, 7.03, 21.78], [3.21, 8.33, 21.29], [1.72, 6.59, 20.26], [4.82, 7.51, 19.64], [-2.13, 2.41, 31.08], [2.56, 4.11, 30.5], [0.91, 2.35, 29.62], [0.21, 4.62, 29.28], [-1.35, 2.77, 28.47], [2.52, 4.15, 27.73], [0.98, 2.3, 27.12], [0.2, 4.62, 26.45], [-1.35, 2.76, 25.72], [2.53, 4.16, 25.11], [0.99, 2.28, 24.34], [0.19, 4.62, 23.73], [-1.35, 2.76, 23.07], [2.55, 4.15, 22.48], [-3.7, 3.21, 21.49], [0.37, 4.54, 21.24], [-1.28, 2.87, 20.38], [2.56, 4.25, 20.05], [5.64, 5.19, 31.08], [-0.55, 0.4, 30.5], [-2.19, 11.64, 29.62], [7.98, 7.4, 29.28], [6.42, 5.56, 28.47], [-0.58, 0.44, 27.73], [-2.13, 11.58, 27.12], [7.97, 7.41, 26.45], [6.42, 5.55, 25.72], [-0.58, 0.44, 25.11], [-2.16, 11.62, 24.42], [7.96, 7.42, 23.59], [6.38, 5.58, 23.11], [-0.55, 0.48, 22.3], [4.05, 5.94, 21.47], [8.02, 7.41, 20.63], [6.4, 5.49, 20.35], [-0.47, 0.64, 19.5], [-3.69, 7.05, 31.08], [1.0, 8.76, 30.5], [-0.64, 6.99, 29.62], [-1.34, 9.26, 29.28], [-2.91, 7.41, 28.47], [0.97, 8.8, 27.73], [-0.58, 6.94, 27.12], [-1.35, 9.26, 26.45], [-2.91, 7.41, 25.72], [0.98, 8.8, 25.11], [-0.57, 6.94, 24.41], [-1.38, 9.28, 23.83], [-2.91, 7.37, 23.14], [0.99, 8.88, 22.41], [-5.2, 7.83, 21.58], [-1.29, 9.25, 21.46], [-2.81, 7.44, 20.48], [1.05, 9.16, 19.74], [4.09, 9.83, 31.08], [-2.11, 5.04, 30.5], [-3.75, 3.28, 29.62], [-4.45, 5.54, 29.28], [-6.01, 3.7, 28.47], [-2.14, 5.08, 27.73], [-3.69, 3.23, 27.12], [-4.46, 5.55, 26.45], [-6.02, 3.69, 25.72], [-2.13, 5.09, 25.11], [-3.68, 3.23, 24.33], [-4.47, 5.53, 23.61], [-6.02, 3.69, 23.09], [-2.12, 5.07, 22.23], [2.5, 10.7, 21.54], [-4.53, 5.52, 20.72], [4.81, 9.99, 20.34], [-0.85, 5.96, 19.77], [-8.35, 7.98, 31.08], [-3.66, 9.68, 30.5], [-5.3, 7.92, 29.62], [4.87, 3.69, 29.28], [-7.57, 8.34, 28.47], [-3.69, 9.73, 27.73], [-5.24, 7.87, 27.12], [4.86, 3.69, 26.45], [-7.57, 8.34, 25.72], [-3.69, 9.73, 25.11], [-5.22, 7.85, 24.37], [4.87, 3.68, 23.68], [-7.53, 8.29, 23.05], [-3.7, 9.73, 22.39], [1.1, 2.24, 21.48], [4.87, 3.66, 21.1], [-7.44, 8.29, 20.09], [-2.84, 9.94, 19.88], [-0.58, 10.76, 31.08], [-6.77, 5.97, 30.5], [2.47, 10.71, 29.62], [-9.12, 6.47, 29.28], [0.2, 11.13, 28.47], [-6.8, 6.01, 27.73], [2.53, 10.66, 27.12], [-9.12, 6.48, 26.45], [0.2, 11.12, 25.72], [-6.79, 6.02, 25.11], [2.53, 10.67, 24.37], [-9.09, 6.48, 23.59], [0.18, 11.18, 23.19], [-6.78, 5.99, 22.22], [8.59, 5.24, 21.72], [-9.06, 6.44, 20.82], [-0.05, 11.27, 20.58], [-4.89, 7.79, 19.14]], "relaxed_positions_A": [[-6.35, 8.41, 7.41], [-4.53, 6.72, 7.32], [-4.54, 10.05, 8.24], [4.53, 5.38, 8.48], [-4.54, 7.66, 9.76], [4.53, 2.98, 9.8], [4.53, 6.21, 10.87], [6.35, 4.4, 10.92], [-6.35, 8.61, 12.21], [-4.53, 6.79, 12.29], [-4.53, 10.04, 13.34], [4.53, 5.37, 13.44], [-4.55, 7.64, 14.66], [4.53, 2.98, 14.76], [4.53, 6.25, 15.9], [6.34, 4.41, 15.89], [-6.2, 8.62, 17.11], [-4.52, 6.76, 17.07], [-4.63, 10.21, 18.34], [4.36, 5.3, 18.42], [-2.72, 8.41, 7.41], [-0.91, 6.72, 7.32], [-0.91, 10.05, 8.24], [8.16, 5.38, 8.48], [-0.91, 7.66, 9.76], [-2.72, 9.48, 9.8], [8.16, 6.21, 10.87], [-0.91, 10.9, 10.92], [-2.72, 8.61, 12.21], [-0.91, 6.79, 12.29], [-0.91, 10.04, 13.34], [8.16, 5.35, 13.42], [-0.89, 7.66, 14.69], [-2.72, 9.46, 14.83], [8.13, 6.2, 15.82], [-0.89, 10.89, 15.97], [-2.79, 8.65, 17.33], [-0.92, 6.85, 17.38], [-0.84, 9.97, 18.46], [8.29, 5.37, 18.38], [0.9, 1.91, 7.41], [-8.16, 6.72, 7.32], [2.72, 3.55, 8.24], [0.9, 5.38, 8.48], [-8.16, 7.66, 9.76], [0.91, 2.98, 9.8], [0.91, 6.21, 10.87], [2.72, 4.4, 10.92], [0.91, 2.11, 12.21], [-8.16, 6.79, 12.29], [2.72, 3.54, 13.34], [0.91, 5.36, 13.43], [-8.16, 7.66, 14.7], [0.9, 2.95, 14.82], [0.9, 6.27, 15.84], [2.71, 4.46, 15.87], [0.72, 2.06, 17.27], [-8.14, 6.95, 17.4], [2.73, 3.25, 18.08], [0.89, 5.1, 18.2], [0.9, 8.41, 7.41], [2.72, 6.72, 7.32], [2.72, 10.05, 8.24], [0.9, 11.88, 8.48], [2.72, 7.66, 9.76], [0.91, 9.48, 9.8], [-9.97, 6.21, 10.87], [2.72, 10.9, 10.92], [0.91, 8.61, 12.21], [2.72, 6.79, 12.29], [2.72, 10.04, 13.34], [0.91, 11.86, 13.43], [2.73, 7.64, 14.71], [0.92, 9.48, 14.81], [-9.94, 6.23, 15.83], [2.73, 10.88, 15.98], [0.95, 8.63, 17.23], [2.68, 6.84, 17.4], [2.91, 10.05, 18.49], [0.99, 11.83, 18.3], [4.53, 8.41, 7.41], [6.35, 6.72, 7.32], [-4.54, 3.55, 8.24], [-6.35, 5.38, 8.48], [6.35, 7.66, 9.76], [4.53, 9.48, 9.8], [-6.35, 6.21, 10.87], [-4.53, 4.4, 10.92], [4.53, 8.61, 12.21], [6.35, 6.79, 12.29], [-4.53, 3.54, 13.34], [-6.35, 5.36, 13.42], [6.33, 7.64, 14.72], [4.53, 9.47, 14.81], [-6.4, 6.22, 15.83], [-4.53, 4.4, 15.93], [4.6, 8.63, 17.23], [6.35, 6.73, 17.43], [-4.51, 3.48, 18.43], [-6.27, 5.47, 18.44], [-2.72, 1.91, 7.41], [9.97, 6.72, 7.32], [-0.91, 3.55, 8.24], [-2.72, 5.38, 8.48], [-0.91, 1.16, 9.76], [-2.72, 2.98, 9.8], [-2.72, 6.21, 10.87], [-0.91, 4.4, 10.92], [-2.72, 2.11, 12.21], [9.97, 6.79, 12.29], [-0.91, 3.54, 13.34], [-2.72, 5.35, 13.41], [-0.92, 1.13, 14.69], [-2.73, 2.96, 14.78], [-2.67, 6.26, 15.8], [-0.92, 4.46, 15.82], [-2.78, 2.09, 17.18], [9.95, 6.76, 17.2], [-1.06, 3.57, 18.09], [-2.84, 5.39, 18.36], [1.0, 6.09, 31.21], [5.68, 7.8, 30.62], [4.04, 6.04, 29.74], [3.34, 8.3, 29.4], [1.78, 6.46, 28.59], [5.65, 7.84, 27.86], [4.11, 5.98, 27.25], [3.33, 8.31, 26.57], [1.77, 6.45, 25.84], [5.66, 7.84, 25.24], [4.1, 5.99, 24.5], [3.35, 8.32, 23.82], [1.78, 6.48, 23.2], [5.63, 7.84, 22.35], [-0.53, 7.01, 21.83], [3.22, 8.31, 21.35], [1.71, 6.57, 20.37], [4.85, 7.51, 19.73], [-2.11, 2.38, 31.21], [2.58, 4.08, 30.62], [0.93, 2.32, 29.74], [0.23, 4.59, 29.4], [-1.33, 2.74, 28.59], [2.54, 4.13, 27.86], [1.0, 2.27, 27.25], [0.22, 4.59, 26.57], [-1.33, 2.74, 25.84], [2.55, 4.13, 25.24], [1.02, 2.26, 24.43], [0.21, 4.6, 23.84], [-1.33, 2.74, 23.14], [2.57, 4.11, 22.57], [-3.7, 3.19, 21.56], [0.39, 4.49, 21.34], [-1.29, 2.85, 20.42], [2.63, 4.27, 20.11], [5.66, 5.16, 31.21], [-0.53, 0.37, 30.62], [-2.17, 11.61, 29.74], [8.0, 7.37, 29.4], [6.44, 5.53, 28.59], [-0.56, 0.41, 27.86], [-2.11, 11.55, 27.25], [7.99, 7.38, 26.57], [6.44, 5.52, 25.84], [-0.56, 0.41, 25.24], [-2.14, 11.59, 24.52], [7.98, 7.38, 23.72], [6.4, 5.55, 23.19], [-0.55, 0.44, 22.41], [4.07, 5.92, 21.57], [7.99, 7.4, 20.77], [6.41, 5.46, 20.45], [-0.41, 0.6, 19.65], [-3.66, 7.02, 31.21], [1.02, 8.73, 30.62], [-0.62, 6.96, 29.74], [-1.32, 9.23, 29.4], [-2.89, 7.38, 28.59], [0.99, 8.77, 27.86], [-0.56, 6.91, 27.25], [-1.33, 9.24, 26.57], [-2.89, 7.38, 25.84], [1.0, 8.77, 25.24], [-0.56, 6.91, 24.51], [-1.36, 9.25, 23.93], [-2.88, 7.35, 23.21], [1.0, 8.84, 22.49], [-5.18, 7.81, 21.62], [-1.28, 9.24, 21.52], [-2.78, 7.4, 20.55], [1.08, 9.14, 19.79], [4.11, 9.8, 31.21], [-2.09, 5.01, 30.62], [-3.73, 3.25, 29.74], [-4.43, 5.51, 29.4], [-5.99, 3.67, 28.59], [-2.12, 5.05, 27.86], [-3.66, 3.2, 27.25], [-4.44, 5.52, 26.57], [-6.0, 3.66, 25.84], [-2.11, 5.06, 25.24], [-3.67, 3.2, 24.43], [-4.45, 5.51, 23.73], [-6.0, 3.67, 23.15], [-2.11, 5.04, 22.33], [2.5, 10.68, 21.66], [-4.5, 5.49, 20.82], [4.79, 10.01, 20.41], [-0.9, 5.8, 19.87], [-8.33, 7.95, 31.21], [-3.64, 9.66, 30.62], [-5.28, 7.89, 29.74], [4.89, 3.66, 29.4], [-7.55, 8.31, 28.59], [-3.67, 9.7, 27.86], [-5.22, 7.84, 27.25], [4.89, 3.66, 26.57], [-7.55, 8.31, 25.84], [-3.67, 9.7, 25.24], [-5.21, 7.83, 24.47], [4.88, 3.65, 23.81], [-7.51, 8.27, 23.1], [-3.68, 9.7, 22.48], [1.11, 2.19, 21.59], [4.88, 3.63, 21.2], [-7.44, 8.27, 20.13], [-2.88, 9.87, 19.92], [-0.56, 10.73, 31.21], [-6.75, 5.94, 30.62], [2.49, 10.68, 29.74], [-9.1, 6.44, 29.4], [0.22, 11.1, 28.59], [-6.78, 5.98, 27.86], [2.55, 10.63, 27.25], [-9.1, 6.45, 26.57], [0.22, 11.09, 25.84], [-6.77, 5.99, 25.24], [2.55, 10.64, 24.48], [-9.06, 6.45, 23.72], [0.21, 11.15, 23.28], [-6.75, 5.96, 22.32], [8.62, 5.2, 21.78], [-9.01, 6.4, 20.86], [0.01, 11.24, 20.68], [-4.86, 7.77, 19.16]], "largest_force_eV_per_A": 0.059}, "notes_on_the_results": {"warnings": ["The joined cell has rearranged, moving an atom of Si in TiSi₂ by 2.7 Å, and another search could end elsewhere."]}, "run_times": ["structure search with the learned potential PET-MAD and D3 (246 atoms): 434 s on 16 vCPUs (AMD EPYC).", "r²SCAN+rVV10 relaxation of a slab in our DFT code, 3 runs (120 to 246 atoms): 137 to 829 s each on 16 vCPUs (AMD EPYC).", "r²SCAN+rVV10 single point of a slab in our DFT code (246 atoms): 264 s on 60 vCPUs (AMD EPYC).", "r²SCAN+rVV10 single point of a slab in our DFT code, 2 runs (120 to 126 atoms): 135 to 150 s each on 16 vCPUs (AMD EPYC)."]}